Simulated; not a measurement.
{"material": "amorphous Hf oxynitride with 46% N", "nominal_atomic_percent": {"Hf": 38.08, "N": 28.48, "O": 33.44}, "how_its_cells_were_made": "The learned potential PET-MAD-S 1.6 cooled 6 melts of about 98 atoms (starting temperature 4500 K) at 98 to 300 K/ps, with its pressure corrected to DFT's, to 45% of their starting temperature, and then to 300 K in a few ps. VASP, in r²SCAN+rVV10 without spin, then relaxed each glass's atoms and volume at 0 K. Springs kept the hot anions from pairing. So fast a quench leaves more disorder than a real glass has, and the composition may really crystallise or unmix.", "cells": 6, "density": {"method": "The volume that VASP's r²SCAN+rVV10 gave after the learned potential's quench.", "known_error": "It was 4% from the measured density (root mean square) in 45 oxide glasses and dense films.", "g_per_cm3": 9.77}, "thermal_conductivity": {"method": "Calculated by the harmonic theory of Allen and Feldman, in r²SCAN+rVV10 without spin, by our plane-wave PAW DFT code. That relaxed each cell's atoms again at its volume, to 0.003 eV/Å, and found its force constants by perturbation theory, at 500 eV and Γ. They were interpolated to 4×4×4 wavevectors, with the long-ranged forces of the Born charges. A mode's diffusivity sums its couplings to the others by the heat flux, and we gave that sum's delta function a Gaussian's standard deviation of 1.1 to 1.2 meV, which is four spacings of the lower half of the modes. The modes have Bose–Einstein statistics, and the structure is frozen at every temperature. Anharmonicity, the long free paths of sound waves, any electrons' heat and a film's interfaces are left out.", "known_error": "It usually reads low, and it failed its check on films. For about 55 bulk oxide glasses at room temperature, it gave a median 0.8 of the measured value, and 0.65 to 1.1 for eight in ten. About a quarter of those were measured as diffusivities, which we multiplied by our own heat capacities. For 19 oxide and nitride films the median was 0.8 too, but that range was 0.5 to 1.6, and it predicted the changes between one laboratory's films no better than assuming none. In–Zn and In–Ga–Zn oxides read 0.45 to 0.75, and no oxide of Hf or Zr could be checked. Other temperatures are nearly unchecked, and the cold values can be much lower still, as Si₃N₄'s was at 100 K.", "numerical_tests": "In tests on three to fourteen oxide cells each, other k-points, a higher cutoff or HSE06 moved the value at 300 K by under 2%. Twice the atoms moved Al₂O₃'s by 2%, and SiO₂'s by −1 ± 8%. VASP's force constants, with our own sum, agreed within 3% in two cells.", "at_300_k_w_per_m_k": 0.773, "its_standard_error_over_the_cells": 0.008, "by_cell_at_300_k_w_per_m_k": {"1": 0.755, "2": 0.768, "3": 0.797, "4": 0.748, "5": 0.796, "6": 0.774}, "thermal_diffusivity_at_300_k_mm2_per_s": 0.324, "by_temperature_w_per_m_k": {"100 K": 0.396, "150 K": 0.53, "200 K": 0.636, "250 K": 0.715, "300 K": 0.773, "400 K": 0.846, "500 K": 0.888, "600 K": 0.912}}, "minimum_thermal_conductivity": {"method": "Cahill and Pohl's formula, for comparison, with the speeds of sound from Voigt's averages of VASP's r²SCAN+rVV10 elastic constants. For those a learned potential proposed how the ions follow a strain.", "known_error": "For about 75 oxides and nitrides, the value at 300 K was a median 1.0 times the measured one, and 0.7 to 1.6 for eight in ten. Such cells' Young's moduli average about a fifth under the measured ones, so the speeds are probably a tenth low.", "longitudinal_and_transverse_speeds_km_per_s": [4.65, 2.47], "at_300_k_w_per_m_k": 0.87, "at_high_temperature_w_per_m_k": 0.96}, "thermodynamics": {"method": "Our harmonic sums over the same r²SCAN+rVV10 modes of our DFT code, at constant volume.", "known_error": "They weren't checked against measurements. They leave out anharmonicity, expansion, the glass transition and the configurational entropy.", "heat_capacity_j_per_g_k": {"100 K": 0.108, "150 K": 0.156, "200 K": 0.194, "250 K": 0.223, "300 K": 0.244, "400 K": 0.272, "500 K": 0.288, "600 K": 0.297}, "vibrational_entropy_at_300_k_j_per_k_and_mole_of_atoms": 21.0, "zero_point_energy_mev_per_atom": 67.4}, "vibrations": {"method": "Our sums over the same harmonic r²SCAN+rVV10 modes and Allen–Feldman diffusivities of our DFT code, with the cells pooled. A participation ratio is 1 where all atoms share a mode's energy equally.", "known_error": "They weren't checked against measurements. In four cells of various glasses, VASP's wavenumbers agreed within about 5 cm⁻¹ (root mean square). So small a cell describes the lowest band poorly, and overstates a localised mode's participation ratio.", "columns": ["per cent of the modes", "their mean diffusivity in mm²/s", "per cent of the conductivity at 300 K", "their mean participation ratio at Γ", "per cent of the infrared intensity at Γ, by the Born charges of every cell"], "by_wavenumber_per_cm": {"0 to 50": [2.0, 0.764, 6.1, 0.2, 0.1], "50 to 100": [9.4, 0.443, 16.9, 0.26, 0.6], "100 to 150": [11.9, 0.372, 17.5, 0.27, 1.4], "150 to 200": [9.6, 0.333, 12.3, 0.3, 2.2], "200 to 250": [7.7, 0.207, 5.9, 0.29, 4.0], "250 to 300": [4.9, 0.171, 3.0, 0.22, 9.6], "300 to 350": [5.4, 0.272, 4.9, 0.26, 16.1], "350 to 400": [5.9, 0.32, 5.9, 0.28, 13.9], "400 to 450": [6.5, 0.328, 6.2, 0.29, 13.2], "450 to 500": [7.0, 0.31, 5.8, 0.29, 10.6], "500 to 550": [6.6, 0.289, 4.7, 0.29, 10.5], "550 to 600": [5.8, 0.272, 3.5, 0.26, 7.0], "600 to 650": [4.5, 0.29, 2.6, 0.25, 3.7], "650 to 700": [3.5, 0.305, 2.0, 0.26, 1.8], "700 to 750": [3.8, 0.258, 1.6, 0.23, 2.1], "750 to 800": [3.0, 0.179, 0.8, 0.16, 1.6], "800 to 850": [1.9, 0.097, 0.2, 0.08, 0.9], "850 to 900": [0.6, 0.031, 0.0, 0.02, 0.5], "900 to 950": [0.1, 0.036, 0.0, 0.02, 0.3]}}, "dielectric_response": {"method": "Perturbation theory in r²SCAN+rVV10 by our DFT code, on a shifted 2×2×2 mesh, with the ions' part from the harmonic modes at Γ. One soft mode can dominate that part in a cell, so these are medians over every cell.", "known_error": "These weren't themselves checked against measurements. In 356 oxide cells both constants were a median 2% above those of a method in VASP, whose static constant erred by about 25% against measured oxides. That one was 1.6 to 1.8 times too high for five of nine films with much La or Zr, and only 0.4 to 0.6 of the four highest measured constants, those of Nb₂O₅, SrTa₂O₆, LaLuO₃ and a bismuth borate.", "electronic_dielectric_constant": 5.71, "static_dielectric_constant": 23.2, "mean_born_charges_e": {"Hf": 4.85, "N": -3.31, "O": -2.7}}, "notes_on_the_results": {"remarks": ["2 of the 6 melts showed Bragg peaks at first, and ended amorphous only when cooled again, faster."]}, "run_times": ["r²SCAN+rVV10 relaxation, perturbation theory with a field and Allen–Feldman sums in our DFT code, 6 runs (97 to 100 atoms): 914 to 1,174 s each on 16 vCPUs (AMD EPYC)."]}